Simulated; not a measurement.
{"formula": "C12H9BrCl3NO", "space_group": "P-1", "property": "electric field gradients and quadrupole couplings", "method": {"name": "r²SCAN+rVV10", "program": "dft", "known_error": "In our tests on 74 crystals, 83 quadrupole couplings of various elements lay typically 10% from the measured ones, and within 25% four times in five, though small ones can be far off."}, "notes": ["The gradients are for atoms at rest. Vzz is the tensor's principal value of largest size. A coupling is the size of eQVzz/h, for the isotope's tabulated quadrupole moment Q (Stone, IAEA, INDC(NDS)-0833, 2021). A site's number counts its element's sites in the structure's order.", "Our tests had no ²H, and no ¹⁴N in a molecule. Where water or a CH₃, NH₃ or NH₄ group turns, a measured coupling is an average, and can be far smaller.", "The remaining notes are on the crystal's structure and ground state.", "In a crystal of molecules, the gap in r²SCAN+rVV10 was typically 35 to 45% narrower than by G₀W₀ in our tests."], "caution": "Some of these results are doubtful; see the notes after them.", "values": {"sites": {"C1": {"Vzz_1e21_V_per_m2": -2.91, "asymmetry": 0.48}, "C2": {"Vzz_1e21_V_per_m2": 2.01, "asymmetry": 0.15}, "C3": {"Vzz_1e21_V_per_m2": 2.59, "asymmetry": 0.16}, "C4": {"Vzz_1e21_V_per_m2": 2.29, "asymmetry": 0.15}, "C5": {"Vzz_1e21_V_per_m2": -3.32, "asymmetry": 0.14}, "C6": {"Vzz_1e21_V_per_m2": 1.37, "asymmetry": 0.39}, "C7": {"Vzz_1e21_V_per_m2": 3.27, "asymmetry": 0.97}, "C8": {"Vzz_1e21_V_per_m2": 2.64, "asymmetry": 0.19}, "C9": {"Vzz_1e21_V_per_m2": 1.54, "asymmetry": 0.37}, "C10": {"Vzz_1e21_V_per_m2": -3.01, "asymmetry": 0.91}, "C11": {"Vzz_1e21_V_per_m2": -2.95, "asymmetry": 0.84}, "C12": {"Vzz_1e21_V_per_m2": 3.16, "asymmetry": 0.25}, "H1": {"Vzz_1e21_V_per_m2": 2.45, "asymmetry": 0.19, "isotope": "2H", "quadrupole_coupling_size_MHz": 0.169, "highest_NQR_line_MHz": 0.135}, "H2": {"Vzz_1e21_V_per_m2": 2.89, "asymmetry": 0.07, "isotope": "2H", "quadrupole_coupling_size_MHz": 0.2, "highest_NQR_line_MHz": 0.153}, "H3": {"Vzz_1e21_V_per_m2": 2.87, "asymmetry": 0.1, "isotope": "2H", "quadrupole_coupling_size_MHz": 0.198, "highest_NQR_line_MHz": 0.154}, "H4": {"Vzz_1e21_V_per_m2": 2.82, "asymmetry": 0.07, "isotope": "2H", "quadrupole_coupling_size_MHz": 0.195, "highest_NQR_line_MHz": 0.15}, "H5": {"Vzz_1e21_V_per_m2": 2.84, "asymmetry": 0.09, "isotope": "2H", "quadrupole_coupling_size_MHz": 0.196, "highest_NQR_line_MHz": 0.152}, "H6": {"Vzz_1e21_V_per_m2": 3.41, "asymmetry": 0.15, "isotope": "2H", "quadrupole_coupling_size_MHz": 0.235, "highest_NQR_line_MHz": 0.185}, "H7": {"Vzz_1e21_V_per_m2": 2.85, "asymmetry": 0.08, "isotope": "2H", "quadrupole_coupling_size_MHz": 0.197, "highest_NQR_line_MHz": 0.152}, "H8": {"Vzz_1e21_V_per_m2": 3.6, "asymmetry": 0.14, "isotope": "2H", "quadrupole_coupling_size_MHz": 0.249, "highest_NQR_line_MHz": 0.195}, "H9": {"Vzz_1e21_V_per_m2": 2.88, "asymmetry": 0.06, "isotope": "2H", "quadrupole_coupling_size_MHz": 0.199, "highest_NQR_line_MHz": 0.152}, "O": {"Vzz_1e21_V_per_m2": 14.7, "asymmetry": 0.61, "isotope": "17O", "quadrupole_coupling_size_MHz": 9.08, "highest_NQR_line_MHz": 2.56}, "N": {"Vzz_1e21_V_per_m2": -7.78, "asymmetry": 0.28, "isotope": "14N", "quadrupole_coupling_size_MHz": 3.85, "highest_NQR_line_MHz": 3.15}, "Br": {"Vzz_1e21_V_per_m2": 72.6, "asymmetry": 0.07, "isotope": "79Br", "quadrupole_coupling_size_MHz": 542, "highest_NQR_line_MHz": 271}, "Cl1": {"Vzz_1e21_V_per_m2": 35.8, "asymmetry": 0.15, "Vzz_axis": "towards a neighbouring C", "isotope": "35Cl", "quadrupole_coupling_size_MHz": 70.8, "highest_NQR_line_MHz": 35.5}, "Cl2": {"Vzz_1e21_V_per_m2": 36.0, "asymmetry": 0.18, "Vzz_axis": "towards a neighbouring C", "isotope": "35Cl", "quadrupole_coupling_size_MHz": 71.1, "highest_NQR_line_MHz": 35.8}, "Cl3": {"Vzz_1e21_V_per_m2": 36.9, "asymmetry": 0.12, "Vzz_axis": "towards a neighbouring C", "isotope": "35Cl", "quadrupole_coupling_size_MHz": 72.9, "highest_NQR_line_MHz": 36.5}}}, "structure": {"cell": {"a": 6.91, "b": 9.262, "c": 11.02, "alpha": 83.46, "beta": 78.85, "gamma": 76.89}, "sites": [["C", "2i", 0.041, 0.101, 0.2206], ["C", "2i", 0.0558, 0.2155, 0.1274], ["C", "2i", 0.0744, 0.7538, 0.9582], ["C", "2i", 0.104, 0.9838, 0.7739], ["C", "2i", 0.1452, 0.6618, 0.4837], ["C", "2i", 0.1472, 0.5814, 0.5985], ["C", "2i", 0.2171, 0.8397, 0.9509], ["C", "2i", 0.2324, 0.9552, 0.8602], ["C", "2i", 0.2443, 0.5934, 0.3759], ["C", "2i", 0.2457, 0.4335, 0.604], ["C", "2i", 0.3429, 0.4459, 0.3836], ["C", "2i", 0.3457, 0.3621, 0.4974], ["H", "2i", 0.027, 0.1595, 0.4456], ["H", "2i", 0.0648, 0.6637, 0.0294], ["H", "2i", 0.074, 0.6326, 0.6836], ["H", "2i", 0.1158, 0.0729, 0.7018], ["H", "2i", 0.1695, 0.2811, 0.1215], ["H", "2i", 0.1846, 0.97, 0.351], ["H", "2i", 0.2429, 0.6553, 0.2865], ["H", "2i", 0.2937, 0.111, 0.2866], ["H", "2i", 0.3439, 0.0218, 0.8563], ["O", "2i", 0.0502, 0.805, 0.4723], ["N", "2i", 0.1616, 0.0767, 0.3135], ["Br", "2i", 0.4016, 0.7933, 0.0647], ["Cl", "2i", 0.2397, 0.3378, 0.7481], ["Cl", "2i", 0.4641, 0.365, 0.248], ["Cl", "2i", 0.4667, 0.1781, 0.5055]], "relaxed_in": "r²SCAN+rVV10", "starting_structure": "a measured one from the Crystallography Open Database"}, "ground_state": {"method": "r²SCAN+rVV10", "program": "dft", "energy_above_hull_meV_per_atom": 266, "magnetic_order": "none"}, "notes_on_the_results": {"notes": ["By Löwdin's projections, Cl1's p orbital along the axis of Vzz holds 1.26 electrons, and the two across it 1.93 each on average; Cl2's p orbital along the axis of Vzz holds 1.26 electrons, and the two across it 1.93 each on average; Cl3's p orbital along the axis of Vzz holds 1.26 electrons, and the two across it 1.94 each on average. These counts move charge from anions to cations, so they compare only between sites with like neighbours, and to about 0.03 electron. In our tests such counts followed large changes of a gradient, but not always those of about 10%.", "Where the asymmetry is near 1, Vzz's sign and axis say little."]}, "run_times": {"this_property": ["r²SCAN+rVV10 single point with electric field gradients (54 atoms, 72 k-points): 36 s on 16 vCPUs (Intel Xeon).", "r²SCAN+rVV10 single point (54 atoms, 72 k-points): 34 s on 16 vCPUs (Intel Xeon).", "Together these used 19 vCPU-minutes."]}}